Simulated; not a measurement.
{"formula": "CaAgScF6", "space_group": "P4_2nm", "property": "phonon spectrum", "method": {"name": "harmonic phonons by finite displacements in r²SCAN", "program": "The DFT code for the forces and phonopy 4.13 for the interpolation, with our own scripts for the force constants and sums", "known_error": "In our tests of r²SCAN on insulators without moments, the highest optical frequency at Γ, without any longitudinal shift, was typically 1.3% from the measured one (91 crystals) and the entropy at 298 K 1.2% (62), with nine in ten within about 6 and 4%, but one soft polar mode was 30% too low."}, "notes": ["The force constants are from frozen waves at 6 distinct wavevectors, on a superlattice that is at least 10 Å across.", "The LO–TO splitting is from Born charges and ε∞ found by perturbation theory with r²SCAN.", "The optical frequencies at Γ are without the shift of the longitudinal modes.", "The sums over the modes are given whether or not the crystal survives to each temperature, and leave out anharmonicity and thermal expansion.", "An instability between the calculated wavevectors could be missed, as could a weak one to a uniform strain.", "The Debye temperature is that of a Debye spectrum with the same mean frequency, and can lie far from the usual one, which rests on the sound waves.", "The dispersion's lines are in the reciprocal axes of the conventional cell, and run from Γ up to the wave that doubles the primitive cell. A point with * is interpolated, which is least sure for the lowest branches, and can make a real mode imaginary. At ζ = 0 the longitudinal modes have their shift for that direction.", "The remaining notes are on the crystal's structure and ground state.", "r²SCAN puts Cu's and Ag's filled d levels too high, so such a compound's gap is typically 1 to 2 eV too narrow, and can close."], "structure": {"cell": {"a": 5.17, "c": 10.36}, "sites": [["Ag", "2a", 0, 0, 0], ["Ca", "2a", 0, 0, 0.3291], ["Sc", "2a", 0, 0, 0.6652], ["F", "4c", 0.1759, 0.1759, 0.5127], ["F", "4c", 0.196, 0.196, 0.8029], ["F", "4c", 0.2245, 0.2245, 0.1786]], "relaxed_in": "r²SCAN", "starting_structure": "a calculated one from the Alexandria database"}, "values": {"has_imaginary_modes": false, "highest_frequency_cm-1": 564, "optical_frequencies_at_gamma_cm-1": [28, 38, 38, 56, 58, 58, 74, 95, 95, 111, 115, 115, 126, 133, 150, 150, 167, 168, 168, 190, 190, 193, 224, 230, 230, 230, 238, 255, 255, 257, 263, 280, 280, 297, 297, 301, 320, 343, 381, 381, 386, 393, 399, 432, 432, 436, 436, 446, 509, 515, 560], "highest_longitudinal_frequency_at_gamma_cm-1": 564, "frequencies_at_zone_boundary_cm-1": {"M": [16, 16, 38, 38, 60, 60, 80, 80, 86, 86, 95, 95, 113, 113, 117, 117, 119, 119, 142, 142, 173, 173, 179, 179, 203, 203, 220, 220, 247, 247, 251, 251, 268, 268, 298, 298, 306, 306, 315, 315, 349, 349, 388, 388, 439, 439, 449, 449, 450, 450, 468, 468, 511, 511], "Z": [20, 20, 34, 34, 41, 41, 58, 58, 81, 81, 89, 89, 118, 118, 122, 122, 123, 123, 155, 155, 161, 161, 189, 189, 227, 227, 231, 231, 232, 232, 253, 253, 271, 271, 283, 283, 297, 297, 315, 315, 381, 381, 383, 383, 396, 396, 432, 432, 436, 436, 509, 509, 562, 562], "A": [25, 25, 43, 43, 67, 67, 83, 83, 86, 90, 93, 93, 110, 113, 113, 115, 122, 134, 134, 136, 164, 164, 179, 180, 190, 214, 223, 223, 251, 251, 255, 257, 262, 262, 299, 302, 302, 303, 316, 316, 349, 351, 388, 388, 440, 442, 442, 445, 445, 450, 471, 472, 510, 512], "X": [47, 47, 52, 52, 68, 68, 86, 86, 88, 88, 95, 95, 113, 113, 121, 121, 139, 139, 160, 160, 176, 176, 192, 192, 200, 200, 218, 218, 226, 226, 238, 238, 256, 256, 277, 277, 289, 289, 329, 329, 352, 352, 397, 397, 400, 400, 434, 434, 467, 467, 512, 512, 537, 537], "R": [51, 51, 55, 55, 71, 71, 74, 74, 88, 88, 94, 94, 113, 113, 134, 134, 140, 140, 161, 161, 172, 172, 196, 196, 202, 202, 205, 205, 229, 229, 232, 232, 256, 256, 270, 270, 308, 308, 325, 325, 356, 356, 395, 395, 402, 402, 435, 435, 452, 452, 520, 520, 536, 536]}, "dispersion_cm-1": {"(ζ, 0, 0)": {"ζ = 0": [0, 0, 0, 28, 38, 38, 56, 58, 59, 74, 95, 105, 111, 115, 121, 126, 133, 150, 150, 167, 168, 177, 190, 193, 196, 224, 230, 230, 232, 238, 255, 257, 260, 263, 280, 296, 297, 297, 301, 320, 343, 381, 382, 386, 393, 399, 432, 436, 436, 446, 509, 515, 560, 564], "ζ = 1/4*": [27, 37, 43, 54, 57, 59, 65, 72, 78, 83, 90, 101, 110, 117, 122, 123, 129, 142, 154, 166, 174, 175, 189, 192, 198, 214, 216, 230, 232, 239, 246, 249, 258, 259, 272, 283, 285, 295, 323, 324, 353, 361, 384, 393, 395, 397, 431, 433, 448, 483, 506, 514, 536, 557], "ζ = 1/2": [47, 47, 52, 52, 68, 68, 86, 86, 88, 88, 95, 95, 113, 113, 121, 121, 139, 139, 160, 160, 176, 176, 192, 192, 200, 200, 218, 218, 226, 226, 238, 238, 256, 256, 277, 277, 289, 289, 329, 329, 352, 352, 397, 397, 400, 400, 434, 434, 467, 467, 512, 512, 537, 537]}, "(ζ, ζ, 0)": {"ζ = 0": [0, 0, 0, 28, 38, 38, 56, 58, 59, 74, 95, 105, 111, 115, 121, 126, 133, 150, 150, 167, 168, 177, 190, 193, 196, 224, 230, 230, 232, 238, 255, 257, 260, 263, 280, 296, 297, 297, 301, 320, 343, 381, 382, 386, 393, 399, 432, 436, 436, 446, 509, 515, 560, 564], "ζ = 1/4*": [24, 33, 35, 54, 62, 63, 66, 80, 89, 94, 95, 107, 109, 114, 118, 119, 126, 136, 145, 163, 167, 184, 187, 196, 199, 203, 217, 222, 227, 237, 246, 252, 254, 264, 278, 285, 290, 308, 310, 329, 353, 359, 385, 394, 401, 407, 436, 442, 449, 480, 495, 510, 524, 540], "ζ = 1/2": [16, 16, 38, 38, 60, 60, 80, 80, 86, 86, 95, 95, 113, 113, 117, 117, 119, 119, 142, 142, 173, 173, 179, 179, 203, 203, 220, 220, 247, 247, 251, 251, 268, 268, 298, 298, 306, 306, 315, 315, 349, 349, 388, 388, 439, 439, 449, 449, 450, 450, 468, 468, 511, 511]}, "(0, 0, ζ)": {"ζ = 0": [0, 0, 0, 28, 38, 38, 56, 58, 58, 74, 95, 95, 111, 115, 115, 132, 133, 150, 150, 167, 168, 168, 190, 190, 193, 224, 230, 230, 230, 243, 255, 255, 257, 280, 280, 292, 297, 297, 305, 320, 379, 381, 381, 386, 395, 399, 432, 432, 436, 436, 507, 509, 560, 563], "ζ = 1/4*": [13, 13, 32, 36, 36, 45, 51, 58, 58, 81, 91, 91, 115, 119, 119, 126, 130, 142, 151, 151, 166, 166, 189, 189, 213, 225, 229, 230, 230, 240, 254, 254, 260, 282, 282, 285, 297, 297, 309, 319, 380, 381, 381, 385, 395, 398, 432, 432, 436, 436, 507, 509, 561, 563], "ζ = 1/2": [20, 20, 34, 34, 41, 41, 58, 58, 81, 81, 89, 89, 118, 118, 122, 122, 123, 123, 155, 155, 161, 161, 189, 189, 227, 227, 231, 231, 232, 232, 253, 253, 271, 271, 283, 283, 297, 297, 315, 315, 381, 381, 383, 383, 396, 396, 432, 432, 436, 436, 509, 509, 562, 562]}}, "density_of_states": {"bin_width_cm-1": 40, "percent_of_modes": [3, 11, 13, 8, 10, 10, 9, 8, 6, 5, 6, 4, 5, 3, 0]}, "mean_frequency_cm-1": 238, "mean_frequency_by_element_cm-1": {"Ag": 83, "Ca": 229, "Sc": 303, "F": 255}, "debye_temperature_of_the_mean_frequency_K": 457, "widest_gap_cm-1": 14, "branch_groups": [{"branches": 40, "range_cm-1": [0, 329], "kinetic_energy_percent": {"F": 63, "Ag": 15, "Ca": 13}}, {"branches": 14, "range_cm-1": [343, 564], "kinetic_energy_percent": {"F": 76, "Sc": 19}}], "zero_point_energy_meV_per_atom": 44.3, "vibrational_free_energy_meV_per_atom": {"50 K": 44, "100 K": 40, "200 K": 24, "298 K": -1, "600 K": -120, "1000 K": -334}, "vibrational_entropy_J_per_K_mol_atoms": {"50 K": 3.7, "100 K": 9.8, "200 K": 20.7, "298 K": 28.9, "600 K": 45.1, "1000 K": 57.5}, "isochoric_heat_capacity_J_per_K_mol_atoms": {"50 K": 6.0, "100 K": 12.2, "200 K": 19.0, "298 K": 21.8, "600 K": 24.1, "1000 K": 24.6}, "isochoric_specific_heat_at_298_K_J_per_g_K": 0.639, "mean_on_site_force_constant_N_per_m": {"Ag": 61, "Ca": 149, "Sc": 309, "F": 95}, "rms_displacement_along_one_axis_at_298_K_Å": {"Ag": 0.153, "Ca": 0.115, "Sc": 0.105, "F": 0.16}, "rms_displacement_along_one_axis_at_0_K_Å": {"Ag": 0.051, "Ca": 0.051, "Sc": 0.046, "F": 0.073}, "rms_displacement_by_axis_at_298_K_Å": {"Ag": {"c": 0.124, "perpendicular to c": 0.166}, "Ca": {"c": 0.105, "perpendicular to c": 0.12}, "Sc": {"c": 0.1, "perpendicular to c": 0.107}, "F": {"c": 0.14, "perpendicular to c": 0.169}}}, "ground_state": {"method": "r²SCAN", "program": "dft", "energy_above_hull_meV_per_atom": 41, "magnetic_order": "none"}, "notes_on_the_results": {"notes": ["The zone's boundary is listed only where a wave doubles the cell. The softest mode there has 60% of its kinetic energy on Ag and 29% on F, and moves the atoms mostly perpendicular to c. Ag moves furthest."]}, "run_times": {"this_property": ["r²SCAN single point (18 atoms, 64 k-points): 21 s on 4 vCPUs (AMD EPYC).", "r²SCAN single point, 74 runs: from 6 s (18 atoms, 64 k-points) to 25 s (36 atoms, 32 k-points) on 16 vCPUs (AMD EPYC), summing to 20 min.", "r²SCAN DFPT permittivity and Born charges with their ground state (18 atoms, 75 k-points, further k-points of its own for the field's response): 15 s on 16 vCPUs (AMD EPYC).", "phonopy, phonon spectrum and thermal properties from given force constants (18 atoms): 3 s on 4 vCPUs (Intel Xeon).", "phonopy, phonon density of states from given force constants (18 atoms): 1 s on 4 vCPUs (Intel Xeon).", "phonopy, phonon dispersion from given force constants (18 atoms): 2 s on 4 vCPUs (Intel Xeon).", "Together these used 5.5 vCPU-hours."]}}